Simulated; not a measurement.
{"formula": "AgRu(SO4)2", "space_group": "C2/m", "property": "a calculation that gave no result", "of": {"calculation": "magnetocrystalline anisotropy", "settings": {"functional": "r2SCAN", "self-consistent": false}}, "method": {"name": "magnetocrystalline anisotropy, for the crystal as relaxed in r²SCAN", "program": "dft"}, "notes": ["The remaining notes are on the crystal's structure and ground state.", "r²SCAN can choose the wrong magnetic order, or give one to a crystal that really has none."], "caution": "The crystal's structure or ground state is in some doubt; see the notes after the results.", "structure": {"cell": {"a": 8.05, "b": 5.175, "c": 7.312, "beta": 89.38}, "sites": [["Ag", "2a", 0, 0, 0], ["Ru", "2c", 0, 0, 0.5], ["S", "4i", 0.3619, 0, 0.2859], ["O", "4i", 0.252, 0, 0.4476], ["O", "4i", 0.2829, 0, 0.1099], ["O", "8j", 0.0248, 0.2666, 0.7026]], "relaxed_in": "r²SCAN", "starting_structure": "a calculated one, made by putting other elements into a structure from the Materials Project or the Crystallography Open Database and relaxing it with the learned potential PET-OMat"}, "ground_state": {"method": "r²SCAN", "program": "dft", "energy_above_hull_meV_per_atom": 0, "magnetic_order": "antiferromagnetic"}, "notes_on_the_results": {"notes": ["The anisotropy is not settled, since second variation couldn't be solved, and self-consistent runs alone aren't made for an order of so low a symmetry. The finest k-mesh has 54 points, with a smearing of 0.05 eV.", "The remaining notes are on the crystal's structure and ground state.", "Without a U, the gap in r²SCAN of a compound with moments on an open d shell can be several times too narrow.", "The ground state leaves out spin–orbit coupling, which is strong on Ru, and can change or remove the moments, and with them the order and any gap."]}, "run_times": {"this_calculation": ["r²SCAN single point with force-theorem magnetic anisotropy, stopped by an error (24 atoms, 54 k-points, spin-polarised): 54 s on 16 vCPUs (AMD EPYC).", "r²SCAN single point (24 atoms, 54 k-points, spin-polarised): 23 s on 16 vCPUs (AMD EPYC).", "pymatgen, Ewald sums of magnetic dipoles: 1 s on 4 vCPUs (AMD EPYC).", "Together these used 21 vCPU-minutes."]}}